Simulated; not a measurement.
{"formula": "PbZrO4", "space_group": "I4_1/a", "property": "elastic stiffness", "method": {"name": "r²SCAN, from the stresses under strains of about 1% with the atoms relaxed, at 0 K", "program": "dft", "known_error": "In our tests of r²SCAN on semiconductors and insulators without moments, the bulk modulus was typically 6% from the measured one (167 crystals), and the shear modulus 4%, mostly too high (57)."}, "notes": ["The constants are the independent ones, in Voigt's notation, with x along a and y in the plane of a and b.", "The first three moduli are a polycrystal's, as Hill's means of Reuss's and Voigt's bounds, and they give the sound speeds and the Debye temperature. The hydrostatic bulk modulus is a single crystal's, in the limit of zero pressure. The minimum conductivity is Cahill's estimate of what vibrations alone would carry in the same solid fully disordered, at high temperature, and isn't the crystal's.", "An elastically stable crystal can still have unstable vibrations.", "The values leave out spin–orbit coupling.", "The remaining notes are on the crystal's structure and ground state.", "The gap in r²SCAN is typically 20 to 30% too narrow, by our tests."], "caution": "Some of these results are doubtful; see the notes after them.", "structure": {"origin_choice": 2, "cell": {"a": 5.209, "c": 10.763}, "sites": [["Pb", "4a", 0, 0.25, 0.125], ["Zr", "4b", 0, 0.25, 0.625], ["O", "16f", 0.2166, 0.0267, 0.7816]], "relaxed_in": "r²SCAN", "starting_structure": "a calculated one from the Open Quantum Materials Database"}, "values": {"bulk_modulus_GPa": 172, "shear_modulus_GPa": 41.9, "young_modulus_GPa": 116, "poisson_ratio": 0.39, "elastically_stable": true, "elastic_constants_GPa": {"C11": 353, "C12": 121, "C13": 94.8, "C33": 249, "C44": 29.5, "C66": 10.7, "C16": 7.9}, "density_g_per_cm3": 8.24, "hydrostatic_bulk_modulus_GPa": 169, "bulk_modulus_bounds_GPa": [169, 175], "shear_modulus_bounds_GPa": [26.9, 56.9], "universal_anisotropy_index": 5.6, "bulk_over_shear_modulus": 4.1, "young_moduli_along_x_y_z_GPa": [285, 285, 211], "linear_compressibilities_along_x_y_z_per_TPa": [1.54, 1.54, 2.85], "longitudinal_sound_speed_km_per_s": 5.26, "transverse_sound_speed_km_per_s": 2.26, "mean_sound_speed_km_per_s": 2.55, "debye_temperature_K": 330, "minimum_lattice_thermal_conductivity_W_per_m_K": 1.0}, "ground_state": {"method": "r²SCAN", "program": "dft", "energy_above_hull_meV_per_atom": 47, "magnetic_order": "none"}, "notes_on_the_results": {"notes": ["The crystal is so anisotropic that its polycrystal's shear modulus, and what follows from that, is only a rough guide."]}, "run_times": {"this_property": ["r²SCAN relaxation in a fixed cell for the elastic constants, 4 runs (12 atoms, 128 k-points): from 9 s (4 steps) to 16 s (6 steps) on 16 vCPUs (AMD EPYC), summing to 49 s.", "r²SCAN relaxation in a fixed cell for the elastic constants (12 atoms, 128 k-points, 1 step): 8 s on 4 vCPUs (AMD EPYC).", "Together these used 14 vCPU-minutes."]}}